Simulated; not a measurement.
{"property": "capture of carriers at a defect's level", "host": "Hf₀.₅Zr₀.₅O₂ in hafnia's polar orthorhombic form, with Hf and Zr in alternate (001) planes", "formula": "HfZrO4", "space_group": "Pc", "defect": "Si on a site of Hf next to a vacancy of Hf", "symbol": "Si_Hf–v_Hf", "level": "(0/-1)", "series": ["Capture at the levels of Si_Hf–v_Hf in Hf₀.₅Zr₀.₅O₂ in hafnia's polar orthorhombic form, with Hf and Zr in alternate (001) planes", "Capture at the (0/-1) level of Si_Hf in Hf₀.₅Zr₀.₅O₂ in hafnia's polar orthorhombic form, with Hf and Zr in alternate (001) planes, alone and with a neighbouring defect", "Capture at the (0/-1) level of v_Hf in Hf₀.₅Zr₀.₅O₂ in hafnia's polar orthorhombic form, with Hf and Zr in alternate (001) planes, alone and with a neighbouring defect"], "method": "Every value is calculated by DFT, and not measured, in our plane-wave PAW DFT code. Each is under its method's name: the screened hybrid HSE06; DD-r²SCAN, which is r²SCAN with a share of 1/ε∞ = 0.205 of unscreened exact exchange; the middle-range hybrid HISS; or plain r²SCAN, whose gap is too narrow. The cell has 144 sites, on r²SCAN's lattice, with one mean-value k-point and smooth cutoffs centred on 510 eV (HSE06 and HISS) and 540 eV (DD-r²SCAN and r²SCAN). Each charge's start came from a search of many sites, shapes and spins in r²SCAN and HSE06, on an earlier build. HSE06 relaxed those starts. To find two states that a downhill path joins, one charge's structure is then given the other charge and relaxed. Each method relaxed both states at those spins, and followed each along the line through the minima, with closed shells kept unpolarised. Lower electronic states were searched for at both minima's structures, and not at the other points. The points take a looser SCF tolerance than the default, which moved a test's energy by under 0.2 meV. Where the carrier leaves its orbital on the defect, the difference of the two curves is extended as a straight line. Levels have Kumagai and Oba's correction (Phys. Rev. B 89, 195205), and count from that method's own band edges. The ions beyond the cell are added, as a second vibration that a point charge displaces, to the relaxation energies, Huang–Rhys factors, light, barriers and cross-sections. Cross-sections follow Alkauskas, Yan and Van de Walle (Phys. Rev. B 90, 075202), on each method's anharmonic curves. All take HSE06's electron–phonon coupling with the bands within 26 meV of the edge, uncorrected for the cell's charge, and a point charge's Sommerfeld factor at HSE06's harmonic mean mass. That analysis is by our own code. There is no spin–orbit coupling, dispersion term, vibrational entropy or narrowing of the gap by vibrations.", "lab_check": {"result": "This kind missed most of the marks that were set before it was compared with measurements. Only its levels passed. The figures are HSE06's, mostly for Si, Ge and GaN, and no gate oxide or silicon nitride was checked.", "levels": "Passed in HSE06 and DD-r²SCAN, and missed in the other two. 55 of 57 were found, and missed by 0.13 eV on average (10% of the gap), and by up to 0.67. DD-r²SCAN's missed by 0.13, HISS's by 0.18 and r²SCAN's by 0.28. Differences within a host missed by 0.14 eV, which is 90% of their mean size, though those over 0.2 eV had the right sign in 93% of pairs. The only three in oxides (Ga₂O₃ and ZnO) were all about 0.4 eV too shallow (34 to 71% of their depth). HSE06's gaps of GaN and AlN are 8% too narrow, and the other hybrids' 5 to 16% too wide. Oxides' gaps may be further off.", "relaxation_energies": "Missed. 20 were too large by 0.17 eV on average (53% of the measured mean), as an offset and not a factor, and the other hybrids' were larger still. In GaN about 0.07 eV of that comes from how the measured ones are defined. Changes within a host were good to 28%, and those over 0.1 eV had the right sign in 96% of pairs. Ten phonon energies were 37% too low, largely as they leave out the ions beyond the cell.", "light": "Missed. All 16 energies were too low, by 0.45 eV on average (17%; DD-r²SCAN's missed by 12% and HISS's by 11%) and by up to 1.3 in ZnO, though changes over 0.2 eV within a host all had the right sign. Ten widths in GaN were within 11% on average, but their order was unreliable.", "cross_sections": "Missed badly. 30 of 44 got a value. The 16 that release under three times their relaxation energy were off by a median factor of 10, and by up to 10⁵. The other 14 were off by a median factor of about 6,000, and by up to 10¹⁰ or more, nearly all too low, as were all 7 at attractive centres.", "barriers": "Missed. The cross-sections' own had a value for only 11, which missed by 0.02 eV on average, or as much as their size. Of the 16 classical barriers on the curves, 8 were under 0.1 eV, and the rest were 0.12 to 2.3 eV. So a high barrier or a small cross-section here doesn't show that the real capture is slow."}, "known_error": "A random sample, of 69 levels of 25 defects, was repeated in HSE06 in a cell about twice as large, at one k-point. In gaps over 2 eV the levels moved by 0.3% of the gap on average, the relaxation energies by 1.5% of their mean and the barriers by 5% of theirs. In narrower gaps those were 1.3%, 7% and 27%, the last mostly in a few cases. Cross-sections typically moved under twofold, but at worst by over 10⁵ (in Ge). By the later, fuller set of those repeats, about one in nine distances between the minima, and one in seven Huang–Rhys factors, moved by 10% or more. Searching 26 crossings in all coordinates changed their barriers by about 20% of their mean, and lowered 5 by over 0.1 eV. In a small cell, VASP's HSE06 repeated 172 sums of the two relaxation energies to 0.3% of their mean in the wider gaps, and to 0.5% in the narrower. In one more it ended in another electronic state, and was 55% higher. A barrier that rests on an extended curve is rough. Searching 61 defects again, with three times the random moves, found a lower state at 7 of their 183 stable charges (4%).", "definitions": "Q is the mass-weighted distance along the straight line from the higher charge's minimum (x = 0) to the lower's (x = 1). A charge's relaxation energy is its energy at the other's structure above its own minimum. Its phonon energy is from the cell's curvature along Q about that minimum, and its Huang–Rhys factor counts the phonons in its relaxation. A barrier on the curves is the least classical energy at which the two states meet, with the carrier at its band's edge. Tunnelling or a crossing off the line can make a real activation energy far lower, and a repulsive centre's field adds to it. Marcus's is (released − λ)²/4λ, for the mean relaxation energy λ, where the two are within twofold. A capture is inverted if it releases more than the final charge's relaxation energy. Light's energies are vertical ones, between the level and that band's edge. They're given where they lie in the gap and both charges keep the carrier on the defect, and don't show that it glows. A width is at half height, for a Gaussian. It takes one vibration along the line for all those in the cell, and so is narrower than they would give wherever soft and stiff ones both take part. A cross-section is for direct capture by many phonons alone, into one final structure, and is the coefficient over √(3kT/m), with the density-of-states mass. It leaves out capture through excited or hydrogen-like states, other vibrations, Auger capture and light, so a real one can be far larger. The carrier is taken to be in its band, though many oxides trap holes by themselves. A host's atom between the sites, with an empty site beside it, has sometimes just swung aside by about 1 Å, with its bonds whole. A small v is a vacancy.", "notes_with_values_in_HSE06_unless_they_name_another_method": ["In this host HSE06 traps a hole with no defect, about 0.35 eV from its band's edge. So a defect binds one only by as much as its level is deeper than that.", "Some of these results are doubtful; see the notes after them."], "band_gap_eV": {"HSE06": 5.62, "DD-r²SCAN": 6.33, "HISS": 6.49, "r²SCAN": 4.47}, "level_above_valence_band_eV": {"HSE06": 1.77, "DD-r²SCAN": 1.96, "HISS": 2.29, "r²SCAN": 0.89}, "distance_between_the_minima_u½Å": {"HSE06": 5.7, "DD-r²SCAN": 5.66, "HISS": 5.67, "r²SCAN": 5.71}, "longest_move_of_an_atom_Å": {"HSE06": 0.94, "DD-r²SCAN": 0.93, "HISS": 0.93, "r²SCAN": 0.94}, "part_of_each_relaxation_energy_from_ions_beyond_the_cell_eV": 0.29, "states": [{"charge": 0, "net_spin_μB": 0, "structure_in_HSE06": "One O lies between the sites, with 2 O at 1.42 to 1.43 Å. One Si lies 0.30 Å from a 7-fold site of Hf, with 4 O at 1.66 to 1.70 Å. A 3-fold site of O is empty, 1.75 Å from the O and 2.23 Å from the Si. A 7-fold site of Hf is empty, 1.03 Å from the O and 3.74 Å from the Si. The two empty sites are 2.04 Å apart. Those two atoms are 3.56 Å apart.", "relaxation_energy_eV": {"HSE06": 2.57, "DD-r²SCAN": 2.67, "HISS": 3.23, "r²SCAN": 1.59}, "phonon_energy_meV": {"HSE06": 81, "DD-r²SCAN": 81, "HISS": 90, "r²SCAN": 70}, "Huang_Rhys_factor": {"HSE06": 32.0, "DD-r²SCAN": 33.0, "HISS": 36.0, "r²SCAN": 22.0}}, {"charge": -1, "net_spin_μB": 1, "structure_in_HSE06": "One O lies between the sites, with 1 O at 1.31 Å and 1 Zr at 2.38 Å. One Si lies 0.30 Å from a 7-fold site of Hf, with 4 O at 1.66 to 1.70 Å. A 3-fold site of O is empty, 1.21 Å from the O and 2.24 Å from the Si. A 7-fold site of Hf is empty, 1.55 Å from the O and 3.75 Å from the Si. The two empty sites are 2.04 Å apart. Those two atoms are 3.36 Å apart.", "relaxation_is_a_rough_one_from_an_extended_curve_in": "HSE06, DD-r²SCAN, HISS and r²SCAN", "relaxation_energy_eV": {"HSE06": 4.44, "DD-r²SCAN": 4.6, "HISS": 5.04, "r²SCAN": 3.93}, "phonon_energy_meV": {"HSE06": 36, "DD-r²SCAN": 36, "HISS": 37, "r²SCAN": 34}, "Huang_Rhys_factor": {"HSE06": 120.0, "DD-r²SCAN": 120.0, "HISS": 130.0, "r²SCAN": 110.0}}], "electron_capture": {"reaction": "Si_Hf–v_Hf(0) + e⁻ → Si_Hf–v_Hf(-1)", "centre": "neutral", "energy_released_eV": {"HSE06": 3.85, "DD-r²SCAN": 4.37, "HISS": 4.2, "r²SCAN": 3.58}, "barrier_rests_on_an_extended_curve_in": "HSE06, DD-r²SCAN, HISS and r²SCAN", "barrier_on_the_curves_eV": {"HSE06": 0.04, "DD-r²SCAN": 0.01, "HISS": 0.07, "r²SCAN": 0.01}, "Marcus's_barrier_eV": {"HSE06": 0.01, "DD-r²SCAN": 0.04, "HISS": 0.0}, "no_cross_section": "No usable electron–phonon coupling was obtained."}, "hole_capture": {"reaction": "Si_Hf–v_Hf(-1) + h⁺ → Si_Hf–v_Hf(0)", "centre": "attractive", "energy_released_eV": {"HSE06": 1.77, "DD-r²SCAN": 1.96, "HISS": 2.29, "r²SCAN": 0.89}, "Marcus's_barrier_eV": {"HSE06": 0.21, "DD-r²SCAN": 0.19, "HISS": 0.21}, "no_cross_section": "No usable electron–phonon coupling was obtained."}, "agreement_between_methods": {"the_level_lies": {"in the gap's lower half": "HSE06, DD-r²SCAN, HISS and r²SCAN"}, "the_lower_barrier_on_the_curves_is": {"the electron's": "HSE06, DD-r²SCAN, HISS and r²SCAN"}, "the_electron's_capture_is": {"not inverted": "HSE06, DD-r²SCAN, HISS and r²SCAN"}, "the_hole's_capture_is": {"not inverted": "HSE06, DD-r²SCAN, HISS and r²SCAN"}, "range_of_λ_among_the_hybrids_as_percent_of_its_mean": 17}, "atoms_in_HSE06": {"orbital_that_takes_the_carrier": "By Löwdin's projections at x = 0.5 and one k-point, which can make like atoms differ, it has 40% on O1 (mostly p), 27% on O2 (mostly p) and 15% on O3 (mostly p), and 2% on the half of the atoms that is furthest from the defect.", "bonds_and_near_distances_that_change_most_Å_from_0_to_-1": ["O1–O2 1.418 → 2.837", "Zr1–O1 3.340 → 2.384", "O3–O2 2.293 → 3.058", "O2–O10 4.019 → 4.440", "O11–O2 4.352 → 4.743", "Zr3–O2 2.272 → 1.984", "O2–Zr2 2.179 → 1.933", "O3–O1 1.431 → 1.308", "O3–Hf1 2.127 → 2.243"], "columns": "atom | place at x = 0, in Å from the defect's middle | move to x = 1, in Å | moments at x = 0 and 1, in μB | Bader charges likewise", "nearest_atoms": ["Si1 | -1.96 1.23 0.27 | -0.01 0.01 0.00 | 0.00 0.00 | 3.28 3.28", "O1 | 1.23 -0.35 0.26 | -0.14 0.46 -0.81 | 0.00 0.59 | -0.06 -0.26", "O2 | 1.43 -0.19 1.65 | -0.04 -0.06 0.60 | 0.00 0.00 | -0.72 -1.27", "O3 | 2.51 -0.28 -0.37 | -0.15 0.09 -0.28 | 0.00 0.31 | -0.74 -0.55", "O4 | -2.65 -0.04 -0.54 | 0.00 0.00 0.00 | 0.00 0.00 | -1.57 -1.57", "O5 | -1.24 0.49 1.60 | -0.02 -0.01 0.01 | 0.00 0.00 | -1.54 -1.54", "O6 | -0.94 1.98 -0.83 | -0.05 0.03 -0.03 | 0.00 0.00 | -1.57 -1.57", "O7 | -3.00 2.30 1.09 | -0.03 -0.01 0.01 | 0.00 0.00 | -1.55 -1.55", "Zr1 | 0.48 1.42 -2.47 | 0.02 -0.05 -0.01 | 0.00 0.01 | 2.72 2.72", "O8 | -0.70 -2.33 1.42 | -0.01 0.00 -0.03 | 0.00 0.00 | -1.30 -1.30", "O9 | 2.16 -2.75 1.45 | -0.03 0.01 -0.01 | 0.00 0.00 | -1.31 -1.32", "O10 | 2.05 -2.82 -1.32 | -0.01 0.04 -0.01 | 0.00 0.01 | -1.33 -1.34", "O11 | -0.92 -2.38 -1.28 | 0.00 -0.01 -0.01 | 0.00 0.00 | -1.32 -1.32", "O12 | -0.44 2.96 1.53 | -0.02 -0.02 -0.04 | 0.00 0.00 | -1.33 -1.36", "Hf1 | 3.52 1.51 0.19 | 0.01 0.02 0.01 | 0.00 0.02 | 2.77 2.76", "Zr2 | 0.47 1.50 2.62 | 0.02 -0.09 0.02 | 0.00 0.00 | 2.74 2.71", "Zr3 | 3.15 -1.36 2.58 | -0.10 0.07 0.04 | 0.00 0.00 | 2.73 2.72", "O13 | 2.46 -0.20 4.26 | 0.15 -0.12 0.32 | 0.00 0.00 | -1.38 -1.37"]}, "curves_in_HSE06": {"columns": "x | Q in u½Å | the cell's energy in eV above its own minimum, of Si_Hf–v_Hf(0) | of Si_Hf–v_Hf(-1). Brackets mark a point that the curve leaves out, as one charge's electrons are changing their state there or before it, and a dash one that wasn't obtained.", "points": ["-0.26 | -1.46 | 2.661 | –", "-0.20 | -1.16 | 1.446 | –", "-0.14 | -0.82 | 0.625 | –", "-0.10 | -0.60 | 0.298 | (4.159)", "0.00 | 0.00 | 0.000 | (3.754)", "0.12 | 0.71 | 0.238 | 2.858", "0.25 | 1.43 | 0.693 | 1.852", "0.38 | 2.14 | 1.149 | 1.215", "0.50 | 2.85 | 1.539 | 0.821", "0.62 | 3.56 | 1.833 | 0.538", "0.75 | 4.28 | 2.016 | 0.274", "0.88 | 4.99 | 2.149 | 0.072", "1.00 | 5.70 | 2.279 | 0.000", "1.18 | 6.71 | (2.537) | 0.161", "1.33 | 7.61 | (2.964) | 0.644", "1.47 | 8.40 | – | 1.454", "1.60 | 9.13 | – | 2.661"]}, "host_crystal": {"primitive_cell_Å": ["0.0000 5.0511 0.0000", "-0.0077 0.0000 5.0781", "5.2654 0.0000 -0.0080"], "supercell_matrix": [[-2, 1, -1], [1, -2, -1], [-1, -2, 1]], "nearest_image_Å": 12.5, "means_over_directions_in_r²SCAN": {"optical_permittivity": 4.88, "static_permittivity": 23.6, "mean_longitudinal_optical_phonon_meV": 83}, "masses_of_one_band_and_valley_in_HSE06": {"electron": {"density_of_states": 1.8, "harmonic_mean": 1.8}, "hole": {"density_of_states": 2.5, "harmonic_mean": 1.7}}}, "notes_on_the_results": {"notes_with_values_in_HSE06_unless_they_name_another_method": ["At the other charge's structure Si_Hf–v_Hf(0) has a lower electronic state than the one whose values are given: by 0.86 eV in HSE06 (net spin 2 μB), 1.07 eV in DD-r²SCAN (net spin 2 μB), 1.24 eV in HISS (net spin 2 μB) and 0.54 eV in r²SCAN (net spin 2 μB).", "In HSE06, DD-r²SCAN, HISS and r²SCAN an atom moves by over 0.6 Å, so one straight vibration describes the change only roughly.", "In r²SCAN the carrier changes its orbital on the defect between the minima. The curves keep to one orbital, so barriers beyond that change are less sure."]}, "run_times": ["HSE06 relaxation and search for lower electronic states in our DFT code, 3 runs (143 atoms): 29 to 73 s each on one H100.", "HSE06 in our DFT code: both charges' relaxations, the points of both curves, and the searches for lower electronic states (143 atoms): 322 s on one H100.", "HSE06 relaxation of the perfect supercell, and band edges in the primitive cell, in our DFT code (144 atoms): 24 s on one H200.", "HSE06 electron–phonon couplings with the band edges in our DFT code (143 atoms): 61 s on one H100.", "DD-r²SCAN in our DFT code: both charges' relaxations, the points of both curves, and the searches for lower electronic states (143 atoms): 401 s on one H100.", "DD-r²SCAN relaxation of the perfect supercell, and band edges in the primitive cell, in our DFT code (144 atoms): 24 s on one H200.", "HISS in our DFT code: both charges' relaxations, the points of both curves, and the searches for lower electronic states (143 atoms): 447 s on one H100.", "HISS relaxation of the perfect supercell, and band edges in the primitive cell, in our DFT code (144 atoms): 34 s on one H200.", "r²SCAN in our DFT code: both charges' relaxations, the points of both curves, and the searches for lower electronic states (143 atoms): 1,358 s on 32 vCPUs (Intel Xeon 6975P-C).", "r²SCAN relaxation of the perfect supercell, and band edges in the primitive cell, in our DFT code (144 atoms): 17 s on 32 vCPUs (AMD EPYC)."]}